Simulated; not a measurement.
{"step": "CCHCHC(CH)CHC* → CCHCHC(C)CHC* + H*", "face": "Rh(111)", "about": "Part of a network of reactions for the thermal atomic layer deposition of Rh on itself. The slab was cut from the crystal at rev-vdW-DF2's lattice (a = 3.811 Å), and is 6.6 Å thick, with its lowest 50% of atoms held. In rev-vdW-DF2's tests of this slab with Cl, CO and an adatom, a finer k-mesh than the energies' moved an energy of adsorption by up to 0.01 eV (0.6%), a wider cell (where the site was the same) by 0.04 eV (2.1%), and more held layers by 0.06 eV (3.0%), where the percentages are of those energies' mean size. The clean slab has no moment in rev-vdW-DF2, but r²SCAN+rVV10 has a magnetic state that is 3 meV an atom lower, which isn't used.", "method": "Plane-wave PAW DFT in our DFT code. rev-vdW-DF2 made the structures and vibrations, from starts that learned potentials proposed, and r²SCAN+rVV10, optB88-vdW and RPBE are single points on those structures. optB88-vdW is close kin to rev-vdW-DF2, so their agreement shows little, and RPBE has no dispersion, so it binds large fragments too weakly. A star marks what is adsorbed. Each fragment is alone in its cell on a clean face, where a film that grows is crowded and rough. Energies are electronic, with no zero-point energy unless they say so. The slab is Rh64, with its lowest 32 atoms held, in a cell of 1.01 nm² by 25 Å, with a dipole correction. Its k-mesh is 2×2 shifted for structures and 3×3 shifted for energies, which are extrapolated from a Gaussian smearing of 0.2 eV. Each energy had a search for lower electronic states. rev-vdW-DF2's also tested for a magnet, and the other methods have spin only where it found one. Wavenumbers are with the slab held still, so by the reduced mass the stretch of a bond to one of its atoms is too low, by up to about half where that atom is much the lighter. Reactants and products are each at their lowest found, and apart, from runs that aren't among those timed here. Atoms count as bonded within 1.22 times the sum of their covalent radii plus 0.1 Å, and hollows of different stacking aren't told apart.", "search": "The learned potential PET-MAD began 18 scans and 40 guesses with the bonds half made, and refined the lowest, which it also tried at 24 other places. Another learned potential climbed from 32 copies of the lowest tops. DFT tried 2 of the lowest paths, and a lower one may exist. Moves between sites and conformers are taken to be faster than the step. One calculator jumped between all these structures, which is the likely cause of any warning on its trajectory's energy.", "known_errors": ["Against 15 barriers of small molecules on Ru, Rh, Ir and NiAl, derived from measurements (three are those of functionals that match molecular beams, one of them RPBE), the mean absolute error was 0.41 eV (46% of the mean size) in rev-vdW-DF2, 0.50 (55%) in r²SCAN+rVV10, 0.35 (39%) in optB88-vdW and 0.16 (18%) in RPBE. On average rev-vdW-DF2 put the 7 from the gas 0.56 eV (77%) too low, the 5 splittings on the surface 0.29 eV (31%) too low and the 3 recombinations 0.28 eV (22%) too high. In rev-vdW-DF2, 29 differences between them of over 0.2 eV (0.87 on average) were 58% off, and 86% had the right sign. So rev-vdW-DF2 missed our pass mark (0.2 eV and 25%, with differences under 50% off and 85% right in sign). RPBE met it. Trends between faces are barely tested. No measured case had a halogen, a precursor or a large ligand, or was on Mo or a silicide.", "A random 162 steps were searched again on PET-MAD alone, about three times as hard and from another seed. In rev-vdW-DF2 its top was over 0.1 eV lower (about 14% of a typical barrier) in 24, and that much higher in 11. Only 10 of the lower ones were converged saddles that lead to the products, and those were at most 0.5 eV lower.", "As a test of the program alone, VASP made r²SCAN+rVV10 single points on the same structures for 1099 steps of smaller fragments without spin. Its barriers differed from our DFT code's by a mean 0.004 eV (0.6% of their mean size), and by at most 0.03."], "outcome": "The top is a saddle that was converged on DFT's forces, with a negative curvature along its mode. DFT relaxations from its two sides gave the structures before and after it. Those could stop at 0.05 eV/Å, so either may be a shelf and no true minimum.", "top_above_the_reactants_eV": {"rev-vdW-DF2": 0.42, "r²SCAN+rVV10": 0.44, "optB88-vdW": 0.42, "RPBE": 0.3, "range": "0.14 eV, 35% of their mean size (0.02 eV without RPBE)"}, "reaction_energy_eV": {"rev-vdW-DF2": -0.15, "r²SCAN+rVV10": -0.17, "optB88-vdW": -0.15, "RPBE": -0.29, "range": "0.14 eV, 74% of their mean size (0.02 eV without RPBE)", "signs": "agree"}, "rates": {"about": "By transition-state theory, at kT/h over the highest in free energy of the top and the two sides, with no tunnelling, diffusion or count of equivalent paths. Where two fragments meet, a constant is per site, and is to be multiplied by both coverages. The adsorbate's atoms vibrate harmonically on a rigid slab, with imaginary modes and those under 50 cm⁻¹ raised to that, which understates the entropy of what is loosely bound.", "°C": [200, 300, 400], "forward": {"rev-vdW-DF2_zero_point_change_to_the_top_eV": -0.13, "rev-vdW-DF2_prefactor_over_the_top_at_300_°C_per_s": "2.4e+13", "log10_rate_constant_per_s": {"rev-vdW-DF2": [10.2, 10.9, 11.3], "r²SCAN+rVV10": [10.0, 10.7, 11.1], "optB88-vdW": [10.2, 10.8, 11.3], "RPBE": [11.5, 11.9, 12.2], "range": [1.5, 1.2, 1.1], "range_without_RPBE": [0.2, 0.2, 0.2]}}, "backward": {"rev-vdW-DF2_zero_point_change_to_the_top_eV": -0.02, "rev-vdW-DF2_prefactor_over_the_top_at_300_°C_per_s": "1.2e+13", "log10_rate_constant_per_s": {"rev-vdW-DF2": [7.1, 8.2, 9.0], "r²SCAN+rVV10": [6.7, 7.8, 8.7], "optB88-vdW": [7.1, 8.2, 9.0], "RPBE": [6.9, 8.1, 8.9], "range": [0.4, 0.4, 0.3], "range_without_RPBE": [0.4, 0.4, 0.3]}}}, "in_rev-vdW-DF2": {"apart": {"CCHCHC(CH)CHC*": "C to 3 Rh (×2); C to 1 Rh (×4); C to 2 Rh", "CCHCHC(C)CHC*": "C to 3 Rh (×3); C to 1 Rh (×2)", "H*": "H to 3 Rh"}, "along_the_path": {"before": {"eV_against_the_top_on_the_structures_mesh": -0.37, "parting_C7–H8_Å": 1.12, "bonded": "C to 3 Rh (×3); C to 1 Rh (×2)"}, "top": {"eV_against_the_top_on_the_structures_mesh": 0.0, "parting_C7–H8_Å": 1.59, "bonded": "C to 3 Rh (×3); C to 1 Rh (×2); H to 1 Rh"}, "after": {"eV_against_the_top_on_the_structures_mesh": -0.59, "parting_C7–H8_Å": 3.19, "bonded": "C to 3 Rh (×3); C to 1 Rh (×2); H to 3 Rh"}}, "at_the_top": {"bonds_to_the_slab_Å": {"C1–Rh(s)": [1.95, 1.97, 2.04], "C6–Rh(s)": [2.29], "C7–Rh(s)": [1.97, 1.98, 2.05], "H8–Rh(s)": [1.64], "C9–Rh(s)": [2.31], "C11–Rh(s)": [1.96, 2.0, 2.03]}, "own_bonds_Å": {"C1–C2": 1.44, "C2–C4": 1.36, "C4–C6": 1.47, "C6–C7": 1.45, "C6–C9": 1.47, "C9–C11": 1.43}, "bader_charge_e": -0.83, "bader_charges_e": {"C1": -0.32, "C2": 0.01, "C4": -0.01, "C6": -0.02, "C7": -0.3, "C9": -0.05, "C11": -0.33}, "work_function_eV": {"clean": 5.43, "with_it": 4.57}, "d_band_centre_of_the_bonded_atoms_when_clean_eV": -1.77, "largest_move_of_a_slab_atom_Å": 0.18, "wavenumbers_cm-1": "788i 149 212 257 306 356 381 387 415 443 482 508 522 554 608 646 719 766 777 897 920 1086 1104 1125 1163 1206 1312 1352 1502 1826 3055 3064 3073", "structure_Å": "C1 0.00 0.00 1.28; C2 0.01 0.21 2.71; H3 -0.04 -0.65 3.38; C4 0.05 1.49 3.17; H5 -0.04 1.72 4.23; C6 0.27 2.58 2.22; C7 1.40 2.60 1.30; H8 2.64 1.75 1.81; C9 -0.46 3.85 2.21; H10 -1.22 4.07 2.97; C11 0.04 4.81 1.28; Rh(s) -1.39 -0.67 0.08; Rh(s) 1.41 -0.69 0.08; Rh(s) -0.02 1.69 0.13; Rh(s) 2.76 1.70 0.18; Rh(s) 1.45 4.10 0.04; Rh(s) -1.38 4.01 0.09; Rh(s) 0.01 6.41 0.14"}}, "run_times": ["a search for a fragment's poses with the learned potential PET-MAD (75 atoms): 697 s on 16 vCPUs (Intel Xeon).", "a search for a step's saddles with the learned potential PET-MAD (75 atoms): 746 s on 16 vCPUs (AMD EPYC).", "rev-vdW-DF2 search for a saddle and its ends in our DFT code, with the learned potential PET-MAD choosing the steps (75 atoms): 442 s on 16 vCPUs (AMD EPYC).", "rev-vdW-DF2 relaxation of a slab in our DFT code (64 atoms): 27 s on 16 vCPUs (AMD EPYC).", "rev-vdW-DF2 single point on a slab in our DFT code, with a search for lower electronic states, 3 runs (64 to 75 atoms): 18 to 948 s each on 16 vCPUs (AMD EPYC, Intel Xeon).", "r²SCAN+rVV10 single point on a slab in our DFT code, with a search for lower electronic states, 2 runs (64 to 75 atoms): 101 to 159 s each on 16 vCPUs (AMD EPYC).", "optB88-vdW single point on a slab in our DFT code, with a search for lower electronic states, 2 runs (64 to 75 atoms): 40 to 87 s each on 16 vCPUs (AMD EPYC).", "RPBE single point on a slab in our DFT code, with a search for lower electronic states, 2 runs (64 to 75 atoms): 29 to 42 s each on 16 vCPUs (AMD EPYC).", "searches for saddles and their ends with a learned potential, and not DFT (75 atoms): 16 s on one shared H100.", "rev-vdW-DF2 force constants of an adsorbate by finite differences in our DFT code, 2 runs (75 atoms): 623 to 979 s each on 16 vCPUs (AMD EPYC)."]}